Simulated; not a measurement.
{"title": "Ir dissolved in β-Ta", "series": ["Guests in β-Ta, between the sites", "Guests in β-Ta, on the host's site", "Ir in elemental metals, between the sites", "Ir in elemental metals, on the host's site"], "method": "Plane-wave PAW DFT in our DFT code, in a neutral periodic cell of the ideal crystal, of fixed size, at 0 K, with no zero-point energy or spin–orbit coupling. The learned potential PET-OMat-S 1.0 proposed starting structures, and gives none of the values. r²SCAN relaxed them with quicker settings: a 2×2×2 k-mesh, a smearing of 0.2 eV, coarser grids, larger cores for a host's late metals, and plane waves that fade out around 390 eV. r²SCAN's energies are single points at those structures, on a 5×5×5 mesh (interpolated from a coarser one) with that cutoff at 570 eV and a search for lower electronic and magnetic states, and are extrapolated from a smearing of 0.1 eV to none. PBEsol, RPBE and optB86b-vdW gave single points on the coarse mesh, with spin only where r²SCAN has moments and with those structures stretched to each one's own lattice, and take r²SCAN's correction for the mesh. Tantalum has 13 valence electrons.", "definitions": "A solution energy is that of putting one guest atom in the crystal, and is positive where that costs energy. The guest comes from face-centred cubic Ir. A removed host atom joins the host. A relaxation volume is by how much the defect would swell the crystal at a fixed shape (which the bulk modulus also assumes), from the cell's pressure. The strain energy is roughly what that swelling would take off the solution energy, and hasn't been taken off. A route's highest saddle includes the making of any vacancy, and so is its activation energy in equilibrium, along its easiest direction. Routes and sites that aren't listed aren't compared, and may be lower.", "known_errors": "These solution energies haven't been checked against measurements. Fast diffusers' activation energies in Ti and Zr were on average 24% off the measured ones. That misses our mark for the values. In tests, a final mesh 1.6 times as dense moved 9 solution energies by 0.03 eV on average (0.9% of their size, and 0.06 eV at most). Cells of twice the size moved 15 solution energies by 0.05 eV on average (1.4% of their size, and 0.19 eV at most). VASP in our DFT code's place moved 9 solution energies by 0.01 eV on average (0.3% of their size, and 0.03 eV at most).", "host": {"name": "β-Ta", "structure": "σ type (the β phase)", "space_group": "P4_2/mnm (136)", "r²SCAN lattice constants, Å": [10.209, 10.209, 5.304], "r²SCAN bulk modulus, GPa": 203, "supercell": "120 sites, at least 14.44 Å from their images"}, "sites": {"on the Ta site": {"solution energy, eV": {"r²SCAN": -2.07, "PBEsol": -1.92, "RPBE": -1.89, "optB86b-vdW": -1.92}, "agreement": "r²SCAN, PBEsol, RPBE and optB86b-vdW put it from -2.07 to -1.89 eV, a spread of 9% of r²SCAN's value.", "in r²SCAN": {"guest's nearest atoms' distances, Å": {"Ta": [2.65, 2.72, 2.83, 2.83, 2.85, 2.87, 2.93, 2.93, 2.94, 2.94, 3.11, 3.11]}, "guest's Bader charge, e": -2.23, "guest's Bader volume, Å³": 23.1, "guest's moment, μB": 0.0, "relaxation volume, Å³": -5.6, "those distances in the perfect crystal, Å": {"Ta": [2.75, 2.79, 2.86, 2.89, 2.9, 2.9, 2.95, 2.95, 2.98, 2.98, 3.12, 3.12]}, "guest's distance from the site, Å": 0.05, "largest move of a host atom, Å": 0.1, "strain energy of the fixed cell, eV": 0.01, "atoms around the guest (x y z from it, Å)": "Ta 0.67 -2.57 0.00; Ta -1.94 -1.91 0.00; Ta 0.32 1.15 -2.56; Ta 0.32 1.15 2.56; Ta -0.61 2.78 0.00; Ta 1.96 2.09 0.00; Ta -2.54 0.66 -1.31; Ta -2.54 0.66 1.31; Ta 2.53 -0.71 -1.32; Ta 2.53 -0.71 1.32; Ta -0.39 -1.54 -2.67; Ta -0.39 -1.54 2.67", "each Wyckoff site's energy over the lowest, with the quicker settings, eV": [["2a", 0.1], ["4f", 1.43], ["8i", 0.83], ["8i", 0.0], ["8j", 1.04]]}}, "added, as an interstitial": {"solution energy, eV": {"r²SCAN": 1.54, "PBEsol": 1.73, "RPBE": 1.54, "optB86b-vdW": 1.61}, "agreement": "r²SCAN, PBEsol, RPBE and optB86b-vdW put it from 1.54 to 1.73 eV, a spread of 12% of r²SCAN's value.", "in r²SCAN": {"form": "The guest lies off the sites, 1.75 Å from the nearest.", "guest's nearest atoms' distances, Å": {"Ta": [2.35, 2.44, 2.44, 2.57, 2.58]}, "guest's Bader charge, e": -2.1, "guest's Bader volume, Å³": 21.7, "guest's moment, μB": 0.0, "relaxation volume, Å³": 20.1, "atoms around the guest (x y z from it, Å)": "Ta 1.67 -1.66 0.00; Ta -1.31 1.33 1.57; Ta -1.31 1.33 -1.57; Ta -1.41 -2.15 0.00; Ta 2.15 1.42 0.00; Ta -0.35 -1.59 2.61; Ta -0.35 -1.59 -2.61; Ta 1.60 0.36 2.61; Ta 1.60 0.36 -2.61; Ta -3.47 0.13 0.00; Ta -0.12 3.49 0.00", "strain energy of the fixed cell, eV": 0.12}}}, "compared": {"lowest of these sites": {"r²SCAN": "Ta site", "PBEsol": "Ta site", "RPBE": "Ta site", "optB86b-vdW": "Ta site"}, "each route's highest saddle over the guest on its lowest site, eV": {"as an interstitial": {"r²SCAN": 4.54, "PBEsol": 4.52, "RPBE": 4.27, "optB86b-vdW": 4.35}}}, "run_times": ["r²SCAN relaxation of the perfect supercell, in our DFT code (120 atoms): 214 s on 16 vCPUs (AMD EPYC).", "r²SCAN single points at the full cutoff, on the fine mesh with a search for lower electronic states, and on the coarse mesh, in our DFT code, 9 runs (120 to 121 atoms): 60 to 69 s each on one H100.", "single points in PBEsol, RPBE, optB86b-vdW, in our DFT code, 3 runs (120 to 121 atoms): 14 to 78 s each on one H100.", "relaxations of a reference crystal or molecule in each functional, in our DFT code, 6 runs (1 to 30 atoms): 8 to 292 s each on 8 vCPUs (AMD EPYC, AMD EPYC 9755).", "a search for single sites' forms with the learned potential PET-OMat-S 1.0, which only proposes structures (120 atoms): 251 s on 4 vCPUs (AMD EPYC).", "r²SCAN relaxations of one site, in our DFT code (120 atoms): 5,895 s on 8 vCPUs (AMD EPYC 9755).", "a search for forms and paths with the learned potential PET-OMat-S 1.0, which only proposes structures (121 atoms): 1,594 s on 8 vCPUs (AMD EPYC).", "a stretch of the search for the lowest path, which is many r²SCAN relaxations and elastic bands, in our DFT code (121 atoms): 1,452 s on one H100."]}